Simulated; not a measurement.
{"material": "Tl(0001) on MoN(10−10) (δ-MoN structure)", "family": "metal films on conducting carbides and nitrides", "design": {"metal": "Tl(0001)", "substrate": "MoN(10-10)"}, "interface": "Tl(0001) on MoN(10−10) (δ-MoN structure)", "metal_structure": "hcp", "model": "A clean film on a clean face, at 0 K. It is strained to a common cell with at least six of its atoms to a layer, and never to a smaller one or a multiple of that, even where the two lattices match, so it usually meets the face at many different sites. The work of adhesion is the work to part them, or twice the metal's surface energy if that is less. The contact angle follows from it by the Young–Dupré equation.", "method": "r²SCAN+rVV10 with PAW at 450 eV, in the DFT code. The learned potential PET-MAD searched for the face's reconstruction and the film's placing, and DFT relaxed the lowest that it found, with the ceramic's lower half held and the film's outer layers rigid. There is no dipole correction. Each material's crystal and surface energy, and an insulator's band edges, were calculated once beforehand, and aren't among this design's timed runs.", "check_against_measurements": {"summary": "The work of adhesion was compared with published wetting, mostly read at second hand (Samsonov 1980, Xiao 1996, Nicholas 1998, Frage 2002, and others). Nearly all is of liquid drops, whose works were divided by 0.78, the median ratio of the liquids' measured tensions to the calculated surface energies. Only six pairs on these crystals were scored, too few for a verdict. Changes between Ag, Cu, Co and Ni on TiN were 0.89 J/m² off, against 1.68 for predicting none. The one change of substrate was 2.7 J/m² off, against a single doubtful angle for Co on ZrN, so the least change is supported only for a change of metal. On TiN and TiC, Ag, Cu, Co and Sn came out 0.5 to 1.2 J/m² too high. Pairs that reacted in the laboratory or were disputed were left out, though some are allowed here, such as Co on TiC. The angle was not scored, and the height is unchecked. Those six are all on the rock salt structure. Two that were found later, Cu on Mo₂C and Ag on Ti₂SnC, were missed by 0.1 and 0.2 J/m². The second was calculated to wet fully, so its value is just twice silver's surface energy. The other structures are unchecked, as are films of Sb, Bi and compounds.", "properties": {"work of adhesion": {"bar": "missed, with an error in a change of 1.30 J/m² where at most 0.45 was allowed, on 4 independent changes where 8 were needed", "least_change_taken_as_resolved": "1.5 J/m²"}}}, "known_limit": "The work to part is the strained film's, while the metal's surface energy is the unstrained one. The contact angle, the cap on the work of adhesion and any interface energy therefore mix the two, and may be biased where the strain changes the film's area by over 5%, as it does in this cell. The size of that bias wasn't calculated.", "work_of_adhesion_J_per_m2": 0.94, "work_to_part_J_per_m2": 1.11, "work_to_part_before_sides_relax_J_per_m2": 1.18, "work_to_part_by_PET_MAD_J_per_m2": 0.57, "given_back_as_sides_relax_J_per_m2": {"film": 0.03, "ceramic": 0.05}, "contact_angle_degrees": 0, "metal_surface_energy_J_per_m2": 0.47, "ceramic_surface_energy_mean_of_both_faces_J_per_m2": 2.47, "first_layer_above_highest_ceramic_atom_angstrom": 2.33, "first_layer_to_nearest_ceramic_atom": {"Tl–N": {"least_angstrom": 2.5, "mean_angstrom": 2.74, "film_atoms": 10, "film_atoms_near_the_least": 8, "near_means_within_angstrom": 0.35}, "Tl–Mo": {"least_angstrom": 3.27, "mean_angstrom": 3.53, "film_atoms": 10, "film_atoms_near_the_least": 7, "near_means_within_angstrom": 0.35}}, "in_the_top_angstrom_of_a_cell_of_the_bare_face": "3 N and 4 Mo", "area_angstrom2": 96.7, "film_principal_strains": [-0.0318, -0.0529], "angle_as_laid_between_film_shortest_in_plane_bond_and_face_shortest_repeat_degrees": 0.0, "k_mesh": [5, 2, 1], "crystals": ["MoN is indexed in P63mc, with a = 5.723 Å, c = 5.630 Å, as DFT relaxed it. It started from the Crystallography Open Database's entry 1532798, which PET-MAD relaxed first."], "structure_relaxed_by_PET_MAD": {"cell_angstrom": [[-5.723, 0.0, 0.0], [0.0, -16.89, 0.0], [0.0, 0.0, 31.02]], "elements": ["N", "N", "N", "N", "N", "N", "Mo", "Mo", "Mo", "Mo", "Mo", "Mo", "Mo", "Mo", "Mo", "Mo", "Mo", "Mo", "N", "N", "N", "N", "N", "N", "N", "N", "N", "N", "N", "N", "Mo", "Mo", "Mo", "Mo", "Mo", "Mo", "Mo", "Mo", "Mo", "Mo", "Mo", "Mo", "N", "N", "N", "N", "N", "N", "N", "N", "N", "N", "N", "N", "Mo", "Mo", "Mo", "Mo", "Mo", "Mo", "Mo", "Mo", "Mo", "Mo", "Mo", "Mo", "N", "N", "N", "N", "N", "N", "N", "N", "N", "N", "N", "N", "Mo", "Mo", "Mo", "Mo", "Mo", "Mo", "Mo", "Mo", "Mo", "Mo", "Mo", "Mo", "N", "N", "N", "N", "N", "N", "Tl", "Tl", "Tl", "Tl", "Tl", "Tl", "Tl", "Tl", "Tl", "Tl", "Tl", "Tl", "Tl", "Tl", "Tl", "Tl", "Tl", "Tl", "Tl", "Tl", "Tl", "Tl", "Tl", "Tl", "Tl", "Tl", "Tl", "Tl", "Tl", "Tl", "Tl", "Tl", "Tl", "Tl", "Tl", "Tl", "Tl", "Tl", "Tl", "Tl"], "positions_angstrom": [[-4.288, -7.074, 5.59], [-4.288, -1.444, 5.59], [-4.288, -12.704, 5.59], [-1.424, -7.064, 5.5], [-1.424, -1.434, 5.5], [-1.424, -12.694, 5.5], [-2.812, -8.435, 6.243], [-2.812, -2.805, 6.243], [-2.812, -14.065, 6.243], [-0.028, -5.687, 6.238], [-0.028, -0.058, 6.238], [-0.028, -11.317, 6.238], [-0.038, -8.437, 6.262], [-0.038, -2.807, 6.262], [-0.038, -14.067, 6.262], [-2.816, -11.312, 6.24], [-2.816, -5.682, 6.24], [-2.816, -0.052, 6.24], [-1.422, -9.876, 5.604], [-1.422, -4.246, 5.604], [-1.422, -15.506, 5.604], [-4.288, -9.869, 6.772], [-4.288, -4.239, 6.772], [-4.288, -15.499, 6.772], [-0.004, -7.012, 7.83], [-0.004, -1.382, 7.83], [-0.004, -12.642, 7.83], [-2.849, -7.098, 7.829], [-2.849, -1.468, 7.829], [-2.849, -12.728, 7.829], [-4.236, -11.251, 8.526], [-4.236, -5.621, 8.526], [-4.236, -16.881, 8.526], [-1.493, -11.239, 8.553], [-1.493, -5.609, 8.553], [-1.493, -16.869, 8.553], [-4.334, -8.477, 8.55], [-4.334, -2.847, 8.55], [-4.334, -14.107, 8.55], [-1.375, -8.467, 8.59], [-1.375, -2.837, 8.59], [-1.375, -14.097, 8.59], [0.0, -9.984, 9.42], [0.0, -4.354, 9.42], [0.0, -15.614, 9.42], [-2.862, -9.806, 9.421], [-2.862, -4.176, 9.421], [-2.862, -15.436, 9.421], [-1.428, -7.073, 10.276], [-1.428, -1.443, 10.277], [-1.429, -12.705, 10.278], [-4.294, -7.0, 10.255], [-4.293, -1.368, 10.256], [-4.293, -12.633, 10.255], [-5.646, -8.444, 11.108], [-5.644, -2.811, 11.109], [-5.646, -14.072, 11.114], [-2.796, -5.648, 11.178], [-2.794, -0.013, 11.173], [-2.799, -11.279, 11.178], [-2.931, -8.424, 11.175], [-2.934, -2.79, 11.18], [-2.933, -14.056, 11.178], [-0.063, -11.327, 11.158], [-0.066, -5.695, 11.152], [-0.067, -0.063, 11.157], [-4.307, -9.903, 11.902], [-4.307, -4.269, 11.904], [-4.309, -15.532, 11.904], [-1.41, -9.815, 11.898], [-1.411, -4.177, 11.9], [-1.408, -15.437, 11.902], [-2.859, -7.035, 12.846], [-2.859, -1.388, 12.812], [-2.86, -12.667, 12.797], [-0.004, -7.03, 14.187], [-0.005, -1.395, 14.197], [-0.003, -12.66, 14.196], [-1.392, -11.235, 13.501], [-1.386, -5.598, 13.494], [-1.378, -16.862, 13.495], [-4.338, -11.247, 13.51], [-4.345, -5.612, 13.505], [-4.352, -16.873, 13.506], [-1.371, -8.446, 13.48], [-1.386, -2.81, 13.491], [-1.376, -14.073, 13.494], [-4.347, -8.452, 13.475], [-4.328, -2.818, 13.49], [-4.341, -14.08, 13.488], [-2.861, -9.816, 14.168], [-2.859, -4.213, 14.165], [-2.86, -15.474, 14.175], [-0.0, -9.851, 14.273], [0.002, -4.208, 14.27], [0.002, -15.471, 14.282], [-8.621, -2.153, 16.24], [-5.761, -0.606, 16.824], [-8.608, -5.669, 16.429], [-5.758, -3.939, 16.751], [-8.61, -9.015, 16.551], [-5.745, -7.3, 16.764], [-8.614, -12.43, 16.104], [-5.753, -10.702, 16.754], [-8.622, -15.736, 16.628], [-5.763, -14.045, 16.8], [-5.762, -2.267, 19.965], [-8.625, -0.591, 19.794], [-5.762, -5.601, 19.929], [-8.624, -3.898, 19.293], [-5.764, -9.006, 19.921], [-8.625, -7.285, 19.857], [-5.763, -12.37, 19.981], [-8.626, -10.729, 19.49], [-5.763, -15.756, 19.939], [-8.626, -14.037, 19.671], [-9.514, -2.257, 22.762], [-6.652, -0.568, 22.762], [-9.514, -5.635, 22.762], [-6.652, -3.946, 22.762], [-9.514, -9.013, 22.762], [-6.652, -7.324, 22.762], [-9.514, -12.391, 22.762], [-6.652, -10.702, 22.762], [-9.514, -15.769, 22.762], [-6.652, -14.08, 22.762], [-5.698, -2.257, 25.52], [-8.56, -0.568, 25.52], [-5.698, -5.635, 25.52], [-8.56, -3.946, 25.52], [-5.698, -9.013, 25.52], [-8.56, -7.324, 25.52], [-5.698, -12.391, 25.52], [-8.56, -10.702, 25.52], [-5.698, -15.769, 25.52], [-8.56, -14.08, 25.52]]}, "structure_relaxed_by_DFT": {"cell_angstrom": [[-5.723, 0.0, 0.0], [0.0, -16.89, 0.0], [0.0, 0.0, 31.02]], "elements": ["N", "N", "N", "N", "N", "N", "Mo", "Mo", "Mo", "Mo", "Mo", "Mo", "Mo", "Mo", "Mo", "Mo", "Mo", "Mo", "N", "N", "N", "N", "N", "N", "N", "N", "N", "N", "N", "N", "Mo", "Mo", "Mo", "Mo", "Mo", "Mo", "Mo", "Mo", "Mo", "Mo", "Mo", "Mo", "N", "N", "N", "N", "N", "N", "N", "N", "N", "N", "N", "N", "Mo", "Mo", "Mo", "Mo", "Mo", "Mo", "Mo", "Mo", "Mo", "Mo", "Mo", "Mo", "N", "N", "N", "N", "N", "N", "N", "N", "N", "N", "N", "N", "Mo", "Mo", "Mo", "Mo", "Mo", "Mo", "Mo", "Mo", "Mo", "Mo", "Mo", "Mo", "N", "N", "N", "N", "N", "N", "Tl", "Tl", "Tl", "Tl", "Tl", "Tl", "Tl", "Tl", "Tl", "Tl", "Tl", "Tl", "Tl", "Tl", "Tl", "Tl", "Tl", "Tl", "Tl", "Tl", "Tl", "Tl", "Tl", "Tl", "Tl", "Tl", "Tl", "Tl", "Tl", "Tl", "Tl", "Tl", "Tl", "Tl", "Tl", "Tl", "Tl", "Tl", "Tl", "Tl"], "positions_angstrom": [[-4.288, -7.074, 5.59], [-4.288, -1.444, 5.59], [-4.288, -12.704, 5.59], [-1.424, -7.064, 5.5], [-1.424, -1.434, 5.5], [-1.424, -12.694, 5.5], [-2.812, -8.435, 6.243], [-2.812, -2.805, 6.243], [-2.812, -14.065, 6.243], [-0.028, -5.687, 6.238], [-0.028, -0.058, 6.238], [-0.028, -11.317, 6.238], [-0.038, -8.437, 6.262], [-0.038, -2.807, 6.262], [-0.038, -14.067, 6.262], [-2.816, -11.312, 6.24], [-2.816, -5.682, 6.24], [-2.816, -0.052, 6.24], [-1.422, -9.876, 5.604], [-1.422, -4.246, 5.604], [-1.422, -15.506, 5.604], [-4.288, -9.869, 6.772], [-4.288, -4.239, 6.772], [-4.288, -15.499, 6.772], [-0.004, -7.012, 7.83], [-0.004, -1.382, 7.83], [-0.004, -12.642, 7.83], [-2.849, -7.098, 7.829], [-2.849, -1.468, 7.829], [-2.849, -12.728, 7.829], [-4.236, -11.251, 8.526], [-4.236, -5.621, 8.526], [-4.236, -16.881, 8.526], [-1.493, -11.239, 8.553], [-1.493, -5.609, 8.553], [-1.493, -16.869, 8.553], [-4.334, -8.477, 8.55], [-4.334, -2.847, 8.55], [-4.334, -14.107, 8.55], [-1.375, -8.467, 8.59], [-1.375, -2.837, 8.59], [-1.375, -14.097, 8.59], [0.0, -9.984, 9.42], [0.0, -4.354, 9.42], [0.0, -15.614, 9.42], [-2.862, -9.806, 9.421], [-2.862, -4.176, 9.421], [-2.862, -15.436, 9.421], [-1.435, -7.053, 10.265], [-1.434, -1.426, 10.265], [-1.435, -12.688, 10.267], [-4.291, -7.03, 10.23], [-4.291, -1.395, 10.231], [-4.292, -12.656, 10.232], [-5.685, -8.472, 11.063], [-5.68, -2.842, 11.059], [-5.68, -14.103, 11.064], [-2.849, -5.663, 11.155], [-2.842, -0.03, 11.152], [-2.842, -11.292, 11.15], [-2.894, -8.443, 11.134], [-2.895, -2.813, 11.136], [-2.898, -14.076, 11.132], [-0.038, -11.32, 11.119], [-0.032, -5.692, 11.12], [-0.04, -0.061, 11.123], [-4.305, -9.882, 11.856], [-4.305, -4.25, 11.858], [-4.305, -15.514, 11.859], [-1.427, -9.85, 11.851], [-1.426, -4.22, 11.848], [-1.427, -15.477, 11.854], [-2.871, -7.04, 12.841], [-2.87, -1.399, 12.799], [-2.873, -12.67, 12.776], [-0.015, -7.048, 14.063], [-0.017, -1.4, 14.06], [-0.016, -12.677, 14.045], [-1.411, -11.247, 13.444], [-1.402, -5.61, 13.437], [-1.406, -16.867, 13.437], [-4.332, -11.252, 13.443], [-4.336, -5.616, 13.437], [-4.337, -16.877, 13.437], [-1.404, -8.464, 13.406], [-1.413, -2.83, 13.421], [-1.412, -14.09, 13.418], [-4.345, -8.457, 13.42], [-4.334, -2.82, 13.438], [-4.335, -14.084, 13.434], [-2.869, -9.817, 14.119], [-2.868, -4.206, 14.108], [-2.87, -15.469, 14.13], [-0.011, -9.868, 14.242], [-0.009, -4.214, 14.238], [-0.01, -15.474, 14.241], [-8.63, -2.22, 16.317], [-5.783, -0.587, 16.72], [-8.639, -5.622, 16.432], [-5.764, -3.949, 16.731], [-8.643, -9.032, 16.553], [-5.786, -7.307, 16.698], [-8.618, -12.408, 16.221], [-5.764, -10.666, 16.689], [-8.651, -15.742, 16.618], [-5.772, -14.09, 16.708], [-5.654, -2.248, 19.734], [-8.525, -0.594, 19.601], [-5.656, -5.621, 19.717], [-8.512, -3.927, 19.328], [-5.666, -9.016, 19.73], [-8.534, -7.29, 19.667], [-5.662, -12.384, 19.702], [-8.524, -10.714, 19.456], [-5.662, -15.755, 19.744], [-8.524, -14.049, 19.569], [-9.545, -2.252, 22.499], [-6.684, -0.563, 22.499], [-9.545, -5.63, 22.499], [-6.684, -3.941, 22.499], [-9.545, -9.008, 22.499], [-6.684, -7.319, 22.499], [-9.545, -12.386, 22.499], [-6.684, -10.697, 22.499], [-9.545, -15.764, 22.499], [-6.684, -14.075, 22.499], [-5.73, -2.252, 25.257], [-8.591, -0.563, 25.257], [-5.73, -5.63, 25.257], [-8.591, -3.941, 25.257], [-5.73, -9.008, 25.257], [-8.591, -7.319, 25.257], [-5.73, -12.386, 25.257], [-8.591, -10.697, 25.257], [-5.73, -15.764, 25.257], [-8.591, -14.075, 25.257]]}, "work_of_adhesion_is_capped": "The calculated work to part is larger than the metal's own work of cohesion, so the work of adhesion is the latter. The work to part is the interface's, and a margin of under about 0.1 J/m² doesn't settle which would break first.", "run_times": ["search of a film's placings with PET-MAD (136 atoms): 75 s on 16 vCPUs (Intel Xeon).", "r²SCAN+rVV10 relaxation of a slab, 5 runs (40 to 136 atoms): 46 to 644 s each on 16 vCPUs (AMD EPYC)."]}